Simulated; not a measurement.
{"material": "amorphous Cu₅₉B₂₁Pd₁₃Zr₇", "nominal_atomic_percent": {"B": 21.0, "Cu": 59.0, "Pd": 13.0, "Zr": 7.0}, "how_its_cells_were_made": "The learned potential PET-MAD-S 1.6 cooled 6 melts of about 100 atoms (starting temperature 2800 to 3300 K) at 77 to 90 K/ps, with its pressure corrected to DFT's, to 45% of their starting temperature, and then to 300 K in a few ps. VASP, in r²SCAN at one k-point, without spin, then relaxed each glass's atoms and volume at 0 K. So fast a quench leaves more disorder than a real glass has, and the composition may really crystallise or unmix.", "cells": 6, "density": {"method": "The volume that VASP's r²SCAN gave after the learned potential's quench.", "known_error": "Against 31 measured amorphous metals it was 3% high on average, and its root-mean-square error in a change was 9%.", "g_per_cm3": 8.45}, "resistivity": {"method": "Calculated by the Kubo–Greenwood formula, in r²SCAN without spin, by our plane-wave PAW DFT code, at 500 eV on a shifted 3×3×3 mesh. The formula's delta function is broadened to a half-width of 0.1 eV at 1/e of its height. The cells' conductivities are averaged over the axes and then over the cells. The structure is VASP's relaxed one, with no thermal motion, so the temperature enters only by the Fermi function. Spin–orbit coupling, localisation beyond the cell, and a real sample's impurities, voids and surfaces are left out.", "known_error": "It narrowly missed our bar on 93 measured amorphous metals with under 40% of Mn, Fe and Co. It was about 10% low on average, and the root-mean-square error of the logarithm was 26% (32% among films), against 53% for one constant. By a split made afterwards, the 71 that are based on transition metals give 21% against 28%, with 83% of clearly different pairs in the right order, where our bar is 85%. All ten that measure over 300 µΩ cm came out at 0.4 to 0.7 of that. Only one of the 93 held nitrogen, and none was a boride or phosphide of an early transition metal.", "numerical_tests": "In tests on other cells, a 4×4×4 mesh moved seven resistivities by −2 to +7%. In PBEsol, 200 atoms moved three glasses' by about 1%, and raised a better conductor's by 19%. Our own sum on VASP's matrix elements agreed within 3% in three cells, in r²SCAN and PBEsol.", "cautions": ["Some of these results are doubtful; see the notes after them."], "at_300_k_microohm_cm": 151.0, "its_standard_error_over_the_cells": 2.0, "by_cell_microohm_cm": {"1": 150.0, "2": 156.0, "3": 156.0, "4": 152.0, "5": 144.0, "6": 151.0}, "at_other_broadenings_microohm_cm": {"0.05 eV": 158.0, "0.2 eV": 148.0, "0.4 eV": 144.0}, "notes_on_the_results": {"cautions": ["In cell 4, the program found no broadening at which the conductivity is level at 300 K.", "Among the checked alloys that were calculated at 100 to 200 µΩ cm, one constant did as well as this method (22%), so a small difference from another such alloy may not be real."]}}, "thermal_conductivity": {"method": "The electrons' part is from the same Kubo–Greenwood sums, in r²SCAN without spin, by our plane-wave PAW DFT code. The vibrations' part is by the harmonic theory of Allen and Feldman, in r²SCAN without spin, by our plane-wave PAW DFT code. That relaxed the atoms of cells 1 and 2 again, and found the force constants by perturbation theory, at 500 eV and Γ with the levels smeared by 0.2 eV. They were interpolated to 4×4×4 wavevectors, and the theory's delta function was given a standard deviation of 0.58 to 0.59 meV. The structure is frozen at every temperature. Anharmonicity and the long free paths of sound waves are left out.", "known_error": "It failed our check on 17 totals from laboratories, with a root-mean-square error of the logarithm of 44%, against 42% for a guess from one resistivity for all. Without one paper's three Fe–Sn films, whose values are indirect, those are 27 and 39%. By a split made afterwards, the seven non-magnetic ones, all bulk glasses of Zr or Pd, give 9 and 15%, but are too few to judge by. The electrons' part has the resistivity's error. In five non-magnetic glasses the vibrations' part was 0.4 to 0.8 of what the measured total leaves after the Wiedemann–Franz law. Only room temperature was compared.", "total_at_300_k_w_per_m_k": 5.47, "electrons_part_at_300_k_w_per_m_k": 4.78, "their_lorenz_number_v2_per_k2": 2.41e-08, "vibrations_part_at_300_k_w_per_m_k": 0.68, "total_by_temperature_w_per_m_k": {"100 K": 2.16, "150 K": 3.04, "200 K": 3.86, "250 K": 4.67, "300 K": 5.47, "400 K": 7.07, "500 K": 8.68, "600 K": 10.3}}, "thermopower": {"method": "The same Kubo–Greenwood sums, in r²SCAN without spin, by our plane-wave PAW DFT code.", "known_error": "It isn't converged in the mesh or the broadening, and halving or doubling that flipped its sign in about a third of 270 alloys. In three papers' nine glasses, eight of them based on Ca or Ga, its sign was right, and its root-mean-square error was 4 µV/K, against 6 for guessing zero. It didn't follow their changes with composition.", "at_300_k_microvolt_per_k": 3.1, "its_standard_error_over_the_cells": 2.0, "at_other_broadenings_microvolt_per_k": {"0.05 eV": 6.3, "0.2 eV": 0.7}}, "density_of_states": {"method": "Our sums over the same levels, in r²SCAN without spin, by our plane-wave PAW DFT code, each broadened by exp(−x²/s²) with s = 0.15 eV, and counting both spins.", "known_error": "It wasn't checked against measurements. A measured Sommerfeld coefficient is larger than the bare one, by the electrons' coupling to vibrations and spins.", "at_the_fermi_level_per_ev_and_atom": 0.34, "bare_sommerfeld_coefficient_mj_per_k2_and_mole_of_atoms": 0.79, "by_depth_below_the_fermi_level_per_ev_and_atom": {"0.5 eV": 0.4, "1 eV": 0.46, "1.5 eV": 0.7, "2 eV": 1.75, "2.5 eV": 2.29, "3 eV": 2.22, "3.5 eV": 2.11, "4 eV": 2.06, "4.5 eV": 1.72, "5 eV": 1.02, "5.5 eV": 0.62, "6 eV": 0.43, "6.5 eV": 0.32, "7 eV": 0.22, "7.5 eV": 0.14, "8 eV": 0.12}}, "thermodynamics": {"method": "Our harmonic sums over the modes of cells 1 and 2, in r²SCAN without spin, by our plane-wave PAW DFT code, at constant volume and with no part for electrons or spins.", "known_error": "They weren't checked against measurements. They leave out anharmonicity, expansion, the glass transition and the configurational entropy.", "heat_capacity_j_per_g_k": {"100 K": 0.228, "150 K": 0.294, "200 K": 0.332, "250 K": 0.355, "300 K": 0.37, "400 K": 0.387, "500 K": 0.397, "600 K": 0.402}, "vibrational_entropy_at_300_k_j_per_k_and_mole_of_atoms": 30.4, "zero_point_energy_mev_per_atom": 41.2}, "run_times": ["r²SCAN ground state and Kubo–Greenwood sums in our DFT code, 6 runs (100 atoms): 189 to 219 s each on 16 vCPUs (AMD EPYC).", "r²SCAN relaxation, perturbation theory and Allen–Feldman sums in our DFT code, 2 runs (100 atoms): 705 to 744 s each on 16 vCPUs (AMD EPYC)."]}